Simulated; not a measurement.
{"formula": "TiCo2Rh", "space_group": "P4/mmm", "property": "magnetic ground state among collinear orders", "method": {"name": "r²SCAN", "program": "dft", "known_error": "On metals of V to Ni other than oxides and halides in our tests, it told rightly whether a magnet has a net moment or is an antiferromagnet in 82 of 96, made strong magnets' net moments 14% too large on average, and gave moments to 13 of 22 that have no magnetic order. Its competing phases and elements may have used any of our builds. Put on one zero, their energies agreed within 0.13 meV per atom in nine of ten, but about one magnetic run in fifty ended in another state."}, "notes": ["The moments are spins alone, and a site's is that within a sphere whose radius is about 0.4 of its atom's shortest bond.", "Moments that are too large can reverse the polarisation's sign, as they do in iron.", "r²SCAN puts the magnetic metals Cr, Fe and Co too low in energy beside many of their compounds, so one that has been made can seem unstable, most of all where that element is among its competing phases.", "In our tests r²SCAN made most magnetic metals' net moments too large, a few by over half. A weak moment can be several times too large, and even a large one may not be real."], "caution": "Some of these results are doubtful; see the notes after them.", "values": {"magnetic_order": "ferromagnetic", "kind_of_order_is_decided_in_this_method": true, "net_moment_μB_per_formula_unit": 2.79, "magnetisation_T": 0.64, "site_moments_μB": {"Ti": -0.38, "Co": 1.72, "Rh": 0.08}, "spin_polarisation_at_fermi_level_percent": -82, "list_of_orders": [{"order": "parallel spins", "energy_meV_per_magnetic_atom": 0}, {"order": "spins opposed in none of the Co–Co pairs at 2.55 Å, none at 3.60 Å and half at 3.90 Å", "energy_meV_per_magnetic_atom": 16.2}, {"order": "spins opposed in none of the Co–Co pairs at 2.55 Å, none at 3.60 Å and all at 3.90 Å", "energy_meV_per_magnetic_atom": 22}, {"order": "spins opposed in half of the Co–Co pairs at 2.55 Å, all at 3.60 Å and none at 3.90 Å", "energy_meV_per_magnetic_atom": 153}, {"order": "spins opposed in all of the Co–Co pairs at 2.55 Å, none at 3.60 Å and all at 3.90 Å", "energy_meV_per_magnetic_atom": 201}]}, "structure": {"cell": {"a": 3.561, "c": 4.012}, "sites": [["Ti", "1a", 0, 0, 0], ["Co", "2e", 0, 0.5, 0.5], ["Rh", "1c", 0.5, 0.5, 0]], "relaxed_in": "r²SCAN", "starting_structure": "a calculated one from the Open Quantum Materials Database"}, "ground_state": {"method": "r²SCAN", "program": "dft", "energy_above_hull_meV_per_atom": 48}, "notes_on_the_results": {"notes": ["By their coarse meshes of k-points, the list's energies can be several meV off.", "The polarisation is averaged over about 0.1 eV, and is negative since it favours the minority spin.", "The opposed moments on Ti are too small to count in the order's name, and over 0.5 μB they would make it ferrimagnetic.", "This is the lowest state found from 17 collinear starts. The list's distances and energies, per Co, are from rougher runs with fewer k-points, on the structure to which parallel spins first relaxed. With the two compared states relaxed and with the full k-points, the best other state of short period (spins opposed in none of the pairs at 2.55 Å, none at 3.60 Å and all at 3.90 Å) lies 21 meV per Co higher. An order that turns over less often, as with two layers up and two down, or unevenly, as with one spin in four, lies closer to parallel spins, at +10.2 meV per Co with the full k-points, but isn't counted as the best other state. The list leaves out further states, from +154 up."]}}